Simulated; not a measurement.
{"property": "capture of carriers at a defect's level", "host": "α-Al₂O₃", "formula": "Al2O3", "space_group": "R-3c", "defect": "N on a site of O next to a vacancy of O", "symbol": "N_O–v_O", "level": "(+1/0)", "series": ["Capture at the levels of N_O–v_O in α-Al₂O₃", "Capture at the (+1/0) level of N_O in α-Al₂O₃, alone and with a neighbouring defect", "Capture at the (+1/0) level of v_O in α-Al₂O₃, alone and with a neighbouring defect"], "method": "Every value is calculated by DFT, and not measured, in our plane-wave PAW DFT code. Each is under its method's name: the screened hybrid HSE06; DD-r²SCAN, which is r²SCAN with a share of 1/ε∞ = 0.322 of unscreened exact exchange; the middle-range hybrid HISS; or plain r²SCAN, whose gap is too narrow. The cell has 190 sites, on r²SCAN's lattice, with one mean-value k-point and smooth cutoffs centred on 510 eV (HSE06 and HISS) and 540 eV (DD-r²SCAN and r²SCAN). Each charge's start came from a search of many sites, shapes and spins in r²SCAN and HSE06, on an earlier build. HSE06 relaxed those starts. To find two states that a downhill path joins, one charge's structure is then given the other charge and relaxed. Each method relaxed both states at those spins, and followed each along the line through the minima, with closed shells kept unpolarised. Lower electronic states were searched for at both minima's structures, and not at the other points. The points take a looser SCF tolerance than the default, which moved a test's energy by under 0.2 meV. Where the carrier leaves its orbital on the defect, the difference of the two curves is extended as a straight line. Levels have Kumagai and Oba's correction (Phys. Rev. B 89, 195205), and count from that method's own band edges. The ions beyond the cell are added, as a second vibration that a point charge displaces, to the relaxation energies, Huang–Rhys factors, light, barriers and cross-sections. Cross-sections follow Alkauskas, Yan and Van de Walle (Phys. Rev. B 90, 075202), on each method's anharmonic curves. All take HSE06's electron–phonon coupling with the bands within 26 meV of the edge, uncorrected for the cell's charge, and a point charge's Sommerfeld factor at HSE06's harmonic mean mass. That analysis is by our own code. There is no spin–orbit coupling, dispersion term, vibrational entropy or narrowing of the gap by vibrations.", "lab_check": {"result": "This kind missed most of the marks that were set before it was compared with measurements. Only its levels passed. The figures are HSE06's, mostly for Si, Ge and GaN, and no gate oxide or silicon nitride was checked.", "levels": "Passed in HSE06 and DD-r²SCAN, and missed in the other two. 55 of 57 were found, and missed by 0.13 eV on average (10% of the gap), and by up to 0.67. DD-r²SCAN's missed by 0.13, HISS's by 0.18 and r²SCAN's by 0.28. Differences within a host missed by 0.14 eV, which is 90% of their mean size, though those over 0.2 eV had the right sign in 93% of pairs. The only three in oxides (Ga₂O₃ and ZnO) were all about 0.4 eV too shallow (34 to 71% of their depth). HSE06's gaps of GaN and AlN are 8% too narrow, and the other hybrids' 5 to 16% too wide. Oxides' gaps may be further off.", "relaxation_energies": "Missed. 20 were too large by 0.17 eV on average (53% of the measured mean), as an offset and not a factor, and the other hybrids' were larger still. In GaN about 0.07 eV of that comes from how the measured ones are defined. Changes within a host were good to 28%, and those over 0.1 eV had the right sign in 96% of pairs. Ten phonon energies were 37% too low, largely as they leave out the ions beyond the cell.", "light": "Missed. All 16 energies were too low, by 0.45 eV on average (17%; DD-r²SCAN's missed by 12% and HISS's by 11%) and by up to 1.3 in ZnO, though changes over 0.2 eV within a host all had the right sign. Ten widths in GaN were within 11% on average, but their order was unreliable.", "cross_sections": "Missed badly. 30 of 44 got a value. The 16 that release under three times their relaxation energy were off by a median factor of 10, and by up to 10⁵. The other 14 were off by a median factor of about 6,000, and by up to 10¹⁰ or more, nearly all too low, as were all 7 at attractive centres.", "barriers": "Missed. The cross-sections' own had a value for only 11, which missed by 0.02 eV on average, or as much as their size. Of the 16 classical barriers on the curves, 8 were under 0.1 eV, and the rest were 0.12 to 2.3 eV. So a high barrier or a small cross-section here doesn't show that the real capture is slow."}, "known_error": "A random sample, of 69 levels of 25 defects, was repeated in HSE06 in a cell about twice as large, at one k-point. In gaps over 2 eV the levels moved by 0.3% of the gap on average, the relaxation energies by 1.5% of their mean and the barriers by 5% of theirs. In narrower gaps those were 1.3%, 7% and 27%, the last mostly in a few cases. Cross-sections typically moved under twofold, but at worst by over 10⁵ (in Ge). By the later, fuller set of those repeats, about one in nine distances between the minima, and one in seven Huang–Rhys factors, moved by 10% or more. Searching 26 crossings in all coordinates changed their barriers by about 20% of their mean, and lowered 5 by over 0.1 eV. In a small cell, VASP's HSE06 repeated 172 sums of the two relaxation energies to 0.3% of their mean in the wider gaps, and to 0.5% in the narrower. In one more it ended in another electronic state, and was 55% higher. A barrier that rests on an extended curve is rough. Searching 61 defects again, with three times the random moves, found a lower state at 7 of their 183 stable charges (4%).", "definitions": "Q is the mass-weighted distance along the straight line from the higher charge's minimum (x = 0) to the lower's (x = 1). A charge's relaxation energy is its energy at the other's structure above its own minimum. Its phonon energy is from the cell's curvature along Q about that minimum, and its Huang–Rhys factor counts the phonons in its relaxation. A barrier on the curves is the least classical energy at which the two states meet, with the carrier at its band's edge. Tunnelling or a crossing off the line can make a real activation energy far lower, and a repulsive centre's field adds to it. Marcus's is (released − λ)²/4λ, for the mean relaxation energy λ, where the two are within twofold. A capture is inverted if it releases more than the final charge's relaxation energy. Light's energies are vertical ones, between the level and that band's edge. They're given where they lie in the gap and both charges keep the carrier on the defect, and don't show that it glows. A width is at half height, for a Gaussian. It takes one vibration along the line for all those in the cell, and so is narrower than they would give wherever soft and stiff ones both take part. A cross-section is for direct capture by many phonons alone, into one final structure, and is the coefficient over √(3kT/m), with the density-of-states mass. It leaves out capture through excited or hydrogen-like states, other vibrations, Auger capture and light, so a real one can be far larger. The carrier is taken to be in its band, though many oxides trap holes by themselves. A host's atom between the sites, with an empty site beside it, has sometimes just swung aside by about 1 Å, with its bonds whole. A small v is a vacancy.", "band_gap_eV": {"HSE06": 8.11, "DD-r²SCAN": 10.15, "HISS": 9.45, "r²SCAN": 7.15}, "level_above_valence_band_eV": {"HSE06": 4.1, "DD-r²SCAN": 5.17, "HISS": 4.81, "r²SCAN": 3.24}, "distance_between_the_minima_u½Å": {"HSE06": 1.88, "DD-r²SCAN": 1.89, "HISS": 1.91, "r²SCAN": 1.86}, "longest_move_of_an_atom_Å": {"HSE06": 0.2, "DD-r²SCAN": 0.2, "HISS": 0.2, "r²SCAN": 0.2}, "part_of_each_relaxation_energy_from_ions_beyond_the_cell_eV": 0.39, "states": [{"charge": 1, "net_spin_μB": 0, "structure_in_HSE06": "One N lies on a 4-fold site of O, with 4 Al at 1.85 to 1.93 Å. A 4-fold site of O is empty, 2.33 Å from the N.", "relaxation_energy_eV": {"HSE06": 1.5, "DD-r²SCAN": 1.59, "HISS": 1.62, "r²SCAN": 1.47}, "phonon_energy_meV": {"HSE06": 52, "DD-r²SCAN": 54, "HISS": 53, "r²SCAN": 52}, "Huang_Rhys_factor": {"HSE06": 25.0, "DD-r²SCAN": 26.0, "HISS": 27.0, "r²SCAN": 24.0}}, {"charge": 0, "net_spin_μB": 1, "structure_in_HSE06": "One N lies on a 4-fold site of O, with 4 Al at 1.83 to 1.88 Å. A 4-fold site of O is empty, 2.41 Å from the N.", "relaxation_energy_eV": {"HSE06": 1.52, "DD-r²SCAN": 1.58, "HISS": 1.61, "r²SCAN": 1.5}, "phonon_energy_meV": {"HSE06": 52, "DD-r²SCAN": 53, "HISS": 53, "r²SCAN": 52}, "Huang_Rhys_factor": {"HSE06": 25.0, "DD-r²SCAN": 26.0, "HISS": 26.0, "r²SCAN": 25.0}}], "electron_capture": {"reaction": "N_O–v_O(+1) + e⁻ → N_O–v_O(0)", "centre": "attractive", "energy_released_eV": {"HSE06": 4.02, "DD-r²SCAN": 4.98, "HISS": 4.64, "r²SCAN": 3.91}, "barrier_rests_on_an_extended_curve_in": "HSE06 and r²SCAN", "Marcus's_barrier_eV": {"HSE06": 1.04, "DD-r²SCAN": 1.81, "HISS": 1.42, "r²SCAN": 0.99}, "emitted_light_eV": {"HSE06": 2.5, "DD-r²SCAN": 3.4, "HISS": 3.03, "r²SCAN": 2.41}, "its_width_at_0_K_eV": {"HSE06": 0.74, "DD-r²SCAN": 0.76, "HISS": 0.76, "r²SCAN": 0.74}, "absorbed_light_that_frees_the_carrier_eV": {"HSE06": 5.52, "DD-r²SCAN": 6.57, "HISS": 6.26, "r²SCAN": 5.38}, "doubts_on_the_cross_section": "An attractive centre often captures much faster through its hydrogen-like states.", "direct_multiphonon_cross_section_at_300_K_cm²": {"HSE06": 4.7e-21, "DD-r²SCAN": "under 1e-24", "HISS": 6.8e-24, "r²SCAN": 1.3e-20}, "in_HSE06": {"coupling_eV_per_u½Å": 0.13, "coupling_taken_at": "N_O–v_O(0)", "Sommerfeld_factor_at_300_K": 10.0, "coefficient_at_300_K_cm³_per_s": 8.9e-14, "cross_section_cm²": {"150 K": 2.1e-21, "450 K": 2.5e-20}, "its_activation_energy_near_300_K_eV": 0.08}}, "hole_capture": {"reaction": "N_O–v_O(0) + h⁺ → N_O–v_O(+1)", "centre": "neutral", "energy_released_eV": {"HSE06": 4.1, "DD-r²SCAN": 5.17, "HISS": 4.81, "r²SCAN": 3.24}, "Marcus's_barrier_eV": {"HSE06": 1.1, "DD-r²SCAN": 2.02, "HISS": 1.58, "r²SCAN": 0.52}, "emitted_light_eV": {"HSE06": 2.59, "DD-r²SCAN": 3.58, "HISS": 3.19, "r²SCAN": 1.77}, "its_width_at_0_K_eV": {"HSE06": 0.73, "DD-r²SCAN": 0.76, "HISS": 0.77, "r²SCAN": 0.72}, "absorbed_light_that_frees_the_carrier_eV": {"HSE06": 5.61, "DD-r²SCAN": 6.75, "HISS": 6.42, "r²SCAN": 4.74}, "direct_multiphonon_cross_section_at_300_K_cm²": {"HSE06": "under 1e-24", "DD-r²SCAN": "under 1e-24", "HISS": "under 1e-24", "r²SCAN": 5.3e-24}, "in_HSE06": {"coupling_eV_per_u½Å": 0.0002, "coupling_taken_at": "N_O–v_O(+1)", "Sommerfeld_factor_at_300_K": 1.0}}, "agreement_between_methods": {"the_level_lies": {"in the gap's upper half": "HSE06, DD-r²SCAN and HISS", "in the gap's lower half": "r²SCAN"}, "the_lower_barrier_on_the_curves_is": {"the electron's": "HSE06, DD-r²SCAN and HISS", "the hole's": "r²SCAN"}, "the_electron's_capture_is": {"inverted": "HSE06, DD-r²SCAN, HISS and r²SCAN"}, "the_hole's_capture_is": {"inverted": "HSE06, DD-r²SCAN, HISS and r²SCAN"}, "range_of_λ_among_the_hybrids_as_percent_of_its_mean": 6}, "atoms_in_HSE06": {"orbital_that_takes_the_carrier": "By Löwdin's projections at x = 0.5 and one k-point, which can make like atoms differ, it has 24% on Al5 (mostly p), 21% on Al6 (mostly p), 8% on N1 (mostly p), 8% on Al2 (mostly p) and 7% on Al3 (mostly p), and 1% on the half of the atoms that is furthest from the defect.", "bonds_and_near_distances_that_change_most_Å_from_+1_to_0": ["Al6–Al5 3.740 → 3.387", "Al2–Al5 3.927 → 3.682", "Al3–Al6 3.904 → 3.669", "Al5–O4 1.784 → 1.899", "Al6–O5 1.790 → 1.897", "O2–Al9 2.077 → 2.018", "Al4–N1 1.934 → 1.878", "O3–Al8 2.052 → 2.001", "O1–Al7 2.055 → 2.004"], "shortest_distances_between_a_vacancy's_neighbours_Å": ["Al–Al 2.84 → 2.73 (2.65 in the perfect crystal)", "Al–Al 3.07 → 2.92 (2.79 in the perfect crystal)", "Al–Al 3.13 → 2.95 (2.79 in the perfect crystal)", "Al–Al 3.74 → 3.39 (3.22 in the perfect crystal)", "Al–Al 3.90 → 3.67 (3.50 in the perfect crystal)", "Al–Al 3.93 → 3.68 (3.50 in the perfect crystal)"], "columns": "atom | place at x = 0, in Å from the defect's middle | move to x = 1, in Å | moments at x = 0 and 1, in μB | Bader charges likewise", "nearest_atoms": ["N1 | -1.01 -0.58 0.01 | -0.07 -0.03 -0.01 | 0.00 0.06 | -2.41 -2.47", "Al1 | -0.42 -2.13 -0.81 | -0.02 0.00 0.00 | 0.00 0.01 | 2.57 2.57", "Al2 | -0.58 0.55 1.42 | 0.03 0.01 -0.06 | 0.00 0.09 | 2.55 2.54", "Al3 | -0.60 0.56 -1.42 | 0.05 -0.01 0.04 | 0.00 0.09 | 2.55 2.54", "Al4 | -2.77 -0.78 0.78 | -0.01 -0.01 0.00 | 0.00 0.01 | 2.57 2.57", "Al5 | 2.05 2.16 -1.01 | -0.09 -0.15 0.11 | 0.00 0.22 | 2.56 2.21", "Al6 | 2.04 -1.00 1.00 | -0.08 0.14 -0.10 | 0.00 0.20 | 2.56 2.32", "O1 | 0.49 1.93 -2.10 | -0.02 0.00 -0.04 | 0.00 0.03 | -1.73 -1.76", "O2 | 0.31 2.01 2.08 | -0.02 0.03 0.04 | 0.00 0.02 | -1.72 -1.73", "O3 | 2.63 0.45 2.10 | 0.02 0.02 0.04 | 0.00 0.03 | -1.72 -1.74", "O4 | 2.67 3.30 -2.24 | -0.01 -0.07 0.05 | 0.00 0.00 | -1.73 -1.73", "O5 | 2.68 -2.14 2.22 | -0.01 0.07 -0.05 | 0.00 0.00 | -1.73 -1.73", "Al7 | 1.93 1.95 -3.57 | 0.00 0.00 0.05 | 0.00 0.00 | 2.58 2.59", "Al8 | 1.92 -0.80 3.56 | 0.01 0.01 -0.05 | 0.00 0.00 | 2.58 2.59", "Al9 | -0.46 3.34 3.48 | 0.00 -0.01 0.00 | 0.00 0.00 | 2.59 2.59"]}, "curves_in_HSE06": {"columns": "x | Q in u½Å | the cell's energy in eV above its own minimum, of N_O–v_O(+1) | of N_O–v_O(0). Brackets mark a point that the curve leaves out, as one charge's electrons are changing their state there or before it, and a dash one that wasn't obtained.", "points": ["-1.48 | -2.79 | 2.607 | (6.439)", "-1.09 | -2.06 | 1.405 | (4.757)", "-0.72 | -1.36 | 0.604 | 3.271", "-0.35 | -0.66 | 0.143 | 2.041", "0.00 | 0.00 | 0.000 | 1.124", "0.25 | 0.47 | 0.071 | 0.635", "0.50 | 0.94 | 0.282 | 0.283", "0.75 | 1.41 | 0.629 | 0.071", "1.00 | 1.88 | 1.110 | 0.000", "1.35 | 2.54 | 2.001 | 0.142", "1.72 | 3.24 | 3.201 | 0.602", "2.10 | 3.95 | 4.664 | 1.400", "2.50 | 4.71 | 6.407 | 2.593"]}, "host_crystal": {"primitive_cell_Å": ["-4.7596 0.0000 0.0000", "2.3798 -4.1219 0.0000", "-2.3798 1.3740 4.3321"], "supercell_matrix": [[-2, -3, -1], [0, 2, -1], [3, 0, -1]], "nearest_image_Å": 12.7, "means_over_directions_in_r²SCAN": {"optical_permittivity": 3.1, "static_permittivity": 10.1, "mean_longitudinal_optical_phonon_meV": 108}, "masses_of_one_band_and_valley_in_HSE06": {"electron": {"density_of_states": 0.38, "harmonic_mean": 0.38}, "hole": {"density_of_states": 2.1, "harmonic_mean": 0.9}}}, "run_times": ["HSE06 relaxation and search for lower electronic states in our DFT code, 3 runs (189 atoms): 18 to 24 s each on one H100.", "HSE06 in our DFT code: both charges' relaxations, the points of both curves, and the searches for lower electronic states (189 atoms): 142 s on one H100.", "HSE06 relaxation of the perfect supercell, and band edges in the primitive cell, in our DFT code (190 atoms): 22 s on one H200.", "HSE06 electron–phonon couplings with the band edges in our DFT code (189 atoms): 119 s on one H100.", "DD-r²SCAN in our DFT code: both charges' relaxations, the points of both curves, and the searches for lower electronic states (189 atoms): 178 s on one H100.", "DD-r²SCAN relaxation of the perfect supercell, and band edges in the primitive cell, in our DFT code (190 atoms): 14 s on one H200.", "HISS in our DFT code: both charges' relaxations, the points of both curves, and the searches for lower electronic states (189 atoms): 190 s on one H100.", "HISS relaxation of the perfect supercell, and band edges in the primitive cell, in our DFT code (190 atoms): 28 s on one H200.", "r²SCAN in our DFT code: both charges' relaxations, the points of both curves, and the searches for lower electronic states (189 atoms): 641 s on 32 vCPUs (AMD EPYC 9755).", "r²SCAN relaxation of the perfect supercell, and band edges in the primitive cell, in our DFT code (190 atoms): 12 s on 32 vCPUs (AMD EPYC)."]}